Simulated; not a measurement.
{"formula": "Y3Cu2", "space_group": "Cmmm", "property": "surface energy and work function", "of": {"face": "(0 0 1)", "terminations": ["YCu2, with 2 Y at 1.91 Å beneath it as cut", "2 Y, with YCu2 at 1.91 Å beneath it as cut"]}, "method": {"name": "r²SCAN on a slab", "program": "dft", "known_error": "In our r²SCAN tests, work functions were 0.2 eV too low on average and up to 0.7 (37 faces of 16 crystals), and five elements' mean surface energies within 21% of measurement; compounds' are untested."}, "notes": ["The surface stress is rough: in our test on one face of a metal, it went from 0.8 to 1.9 N/m with the mesh and the thickness.", "The cut breaks 19.0 Y–Cu (2.84 to 3.05 Å) and 12.7 Y–Y (3.61 Å) bonds per nm², for the two new faces together.", "The slab's two sides differ, so its energy and stress are their means, and any pair of numbers is in the order of the terminations.", "The slab is bare and stoichiometric. A learned potential (PET-OMat) chose its cut and starting positions, from which r²SCAN relaxed it, with its middle held. A reconstruction may have been missed, and no other thickness was tried."], "caution": "The crystal's structure or ground state is in some doubt; see the notes after the results.", "values": {"mean_surface_energy_J_per_m2": 1.19, "work_function_eV": [3.34, 2.94], "mean_tensile_surface_stress_averaged_over_directions_N_per_m": 1.1, "outer_atoms_move_out_from_slab_middle_A": [{"Y": -0.05, "Cu": -0.08}, {"Y": -0.19}]}, "structure": {"cell": {"a": 4.478, "b": 14.12, "c": 3.825}, "sites": [["Y", "2a", 0, 0, 0], ["Y", "4j", 0, 0.3521, 0.5], ["Cu", "4i", 0, 0.2036, 0]], "relaxed_in": "r²SCAN", "starting_structure": "a calculated one from the Alexandria database", "slab": {"atoms": 20, "thickness_A": 15.3, "surface_cell": {"a": 4.48, "b": 7.41, "gamma": 72.4}}}, "ground_state": {"method": "r²SCAN", "program": "dft", "energy_above_hull_meV_per_atom": 36, "magnetic_order": "none"}, "notes_on_the_results": {"notes": ["Another cut of this face gives 1.3 J/m².", "The remaining notes are on the crystal's structure and ground state.", "Learned potentials relaxed some other structures of this formula and put them higher, and DFT didn't calculate them, so one may still be lower."]}, "run_times": {"this_property": ["The learned potential PET-OMat, first guess at the structure, which DFT may not use (5 atoms): 12 s on 4 vCPUs (Intel Xeon).", "The learned potential PET-OMat, screening and relaxations of candidate slabs, 3 runs (at most 112 atoms): from 36 s (1 face) to 2.5 min (13 faces) on 16 vCPUs (AMD EPYC), summing to 3.7 min.", "r²SCAN relaxation in a fixed cell, 5 runs (cell with vacuum): from 12 s (10 atoms, 90 k-points, 4 steps) to 76 s (20 atoms, 50 k-points, 4 steps) on 16 vCPUs, summing to 3.4 min.", "r²SCAN single point, 4 runs: from 60 s (5 atoms, 1,768 k-points) to 77 s (10 atoms, 195 k-points, cell with vacuum) on 4 vCPUs (Intel Xeon), summing to 4.3 min.", "r²SCAN single point, 6 runs: from 10 s (10 atoms, 884 k-points) to 90 s (20 atoms, 104 k-points, cell with vacuum) on 16 vCPUs, summing to 5.3 min.", "Together these used 3.6 vCPU-hours.", "These runs were for 5 cuts of its faces together."]}}